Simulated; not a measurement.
{"film": "amorphous In–Ga oxide (In:Ga = 1:5)", "defect": "one H in an oxygen vacancy", "method": "Plane-wave PAW DFT in VASP 6.6.1, with the potentials In_d, Ga_d_GW, Zn, O and H, at 450 eV, in a periodic amorphous cell of about 72 metal atoms, made self-consistent at the one k-point (¼, ¼, ¼). Each run begins with a rough one in PBEsol, which in a charged cell gives a BRMIX warning, as it starts from neutral atoms. Every run is a single point at a structure that r²SCAN relaxed in our DFT code, in a cell that a learned potential had quenched. A defect's structure is a minimum from a search about one site. It needn't be the lowest there, nor its charge the stable one. The cell has one defect for about 100 O, and a uniform background cancels any charge. Its O are matched to the perfect film's by the least movement, which also names any vacant site, and a distance from the defect is from the nearest of that site and its H. r²SCAN and LAK are meta-GGAs, and HSE06 is a screened hybrid. A quadrupole coupling, as NMR sees it, is C_Q = eQV_zz/h, where V_zz is the largest principal value in size of the electric field gradient at the nucleus, with the atoms at rest and no spin. η is that tensor's asymmetry, from 0 to 1, and near 1 the sign of C_Q means little. Q is 2.85783 for ²H, −25.58 for ¹⁷O, 772 for ¹¹⁵In, 107 for ⁷¹Ga and 122 for ⁶⁷Zn, in mb (Pyykkö, Mol. Phys. 116, 1328, 2018), the last good to 8%. The cores are frozen, so their polarisation is left out. The atoms described are any H, any hydroxyl's O, the nearest metal to any H on metal and, where electrons are trapped, the nearby metal or pair of metals whose spheres gain most s electrons in r²SCAN. Beside an H, those must also match the metals that hold the electrons in our DFT code. If that leaves no O or no metal, the most changed one is added, which is that within 4 Å whose 1s level the defect moves most, up or down. In, Ga and Zn count as bonded to O within 2.65, 2.35 and 2.5 Å, and to H within 2.45, 2.2 and 2.25, and H to O within 1.3.", "film's_making": "The film is modelled by 8 cubic, periodic and stoichiometric cells of 180 atoms, with no surface and no hydrogen of their own. A learned potential cooled each from a melt, at 10 K/ps from 1,900 to 700 K, at no pressure. r²SCAN relaxed the cells to zero pressure, though a cube keeps a shear stress of about 1 GPa, and aged them: it put a vacancy (neutral, and +2) or a proton at each O, or a hydride beside each metal atom, relaxed, undid that and relaxed again, and kept any form that was over 0.04 eV lower with no O–O or metal–metal bond. A wider search can still find lower ones. A sputtered or ALD film isn't made so, and its structure may differ.", "known_errors": "Against PySCF's r²SCAN with all electrons in 11 small molecules, the gradients at In, Ga and Zn were on average 10 to 12% too small with the usual potentials, and 2 to 4% with semicore ones, which free the next s and p shells. With either they were about 4% too small at O, and 3% too large at H. In four cells of amorphous InGaZnO₄, semicore potentials raised In's by 10%, Ga's by 9% and Zn's by 4%. No value here is corrected for that. In five defects' cells with the usual potentials, a cutoff of 600 eV or four k-points moved an element's in r²SCAN by under 1% on average. No larger cell was tried, and no second code has repeated a film.", "lab_check": "Against seven measured couplings of Zn, Ga and O in crystalline oxides and hydroxides, r²SCAN's median miss was 20%, which misses our bar of 15%, LAK's 20% and HSE06's 18%. r²SCAN's were 20 to 26% too small at three Ga, 43% at the one Zn, and up to 17% too large at three O. With semicore potentials, which we tried afterwards, its median miss was 18%. We found none at In or H, or in a film.", "series": "Quadrupole couplings: single H atoms in oxygen vacancies in amorphous In–Ga oxide (In:Ga = 1:5)", "cell": {"name": "cell 4, site 106", "atoms_with_no_defect": "In12 Ga60 O108", "side_Å": 13.06, "film's_density_g/cm³": 5.5}, "charge": "+1", "hydrogen_is": "H on metal", "metals_about_the_vacant_site_in_the_perfect_film": "Ga4", "atoms_within_4_Å_of_the_defect_or_described_below,_by_their_numbers_in_this_cell,_xyz_in_Å": "the vacant site: 0.49 -0.28 -0.20; H 179: 0.00 0.00 0.00; Ga 34: 0.24 0.95 1.25; Ga 62: 0.05 -2.44 -0.30; Ga 22: 0.36 0.09 -2.49; O 77: 0.17 -1.79 -2.02; O 96: 2.03 0.71 -1.75; Ga 46: 2.97 0.19 -0.24; O 86: -1.56 -1.98 0.59; O 82: 0.14 -0.34 2.67; O 157: 1.53 2.15 0.91; O 172: 1.33 -2.74 1.10; O 159: 2.82 -0.18 1.58; Ga 19: -1.34 -1.33 2.29; O 122: -1.30 1.82 1.96; O 132: 3.17 -1.64 -0.57; O 115: -1.46 0.35 -2.65; O 120: -1.39 2.74 -0.75; Ga 59: 3.07 -2.07 1.50; Ga 63: -2.45 2.57 0.72; O 152: 0.16 2.18 -2.94; O 168: -3.66 1.15 0.55; Ga 55: -1.73 2.34 -2.64; O 99: 0.10 -4.23 -0.67", "nuclei": [{"nucleus": "²H of atom 179", "is": "an H on metal", "neighbours_(and_how_many_O_each_metal_has)": "Ga at 1.59 Å (3 O); nearest O at 2.59 and 2.69 Å", "C_Q_MHz": {"r²SCAN": 0.073, "LAK": 0.076, "HSE06": 0.073}, "η": {"r²SCAN": 0.1, "LAK": 0.11, "HSE06": 0.1}}, {"nucleus": "¹⁷O of atom 77", "is": "the most changed O within 4 Å", "neighbours_(and_how_many_O_each_metal_has)": "Ga at 1.84 Å (4 O), Ga at 1.89 Å (4 O), Ga at 1.95 Å (5 O)", "from_the_defect_Å": 2.39, "in_the_perfect_film": "Ga at 1.82 Å (4 O), Ga at 1.89 Å (5 O), Ga at 1.90 Å (5 O)", "moved_from_there_Å": 0.17, "in_the_perfect_film_in_r²SCAN": {"C_Q_MHz": 5.01, "η": 0.82}, "C_Q_MHz": {"r²SCAN": 6.53, "LAK": 6.1, "HSE06": 6.73}, "η": {"r²SCAN": 0.43, "LAK": 0.47, "HSE06": 0.42}}, {"nucleus": "⁷¹Ga of atom 34", "is": "the nearest metal to an H on metal", "neighbours": "O at 1.78, 1.91 and 1.92 Å; H at 1.59 Å; nearest metal Ga at 2.97 Å", "from_the_defect_Å": 1.59, "in_the_perfect_film": "O at 1.79, 1.86, 1.89 and 1.91 Å; nearest metal Ga at 2.93 Å", "moved_from_there_Å": 0.11, "in_the_perfect_film_in_r²SCAN": {"C_Q_MHz": 28.1, "η": 0.63}, "C_Q_MHz": {"r²SCAN": 29.6, "LAK": 29.5, "HSE06": 30.5}, "η": {"r²SCAN": 0.73, "LAK": 0.72, "HSE06": 0.74}}], "other_atoms_within_4_Å": {"columns": "the atom (and its neighbours), its distance from the defect in Å, C_Q in MHz in the perfect film in r²SCAN, the same here in r²SCAN, LAK and HSE06, and η here in r²SCAN", "rows": ["Ga 62 (4 O, was 5 O) 2.20 19.7 16.1 16.0 16.7 0.34", "Ga 22 (5 O) 2.32 -11.5 -16.2 -16.4 -16.8 0.17", "O 96 (In2Ga2) 2.40 -2.33 -3.85 -3.68 -3.95 0.82", "Ga 46 (4 O, was 5 O) 2.52 -22.4 -19.2 -19.5 -19.8 0.69", "O 86 (InGa2) 2.59 5.78 6.10 5.70 6.34 0.10", "O 82 (Ga3) 2.69 6.48 6.30 5.89 6.51 0.42", "O 157 (InGa) 2.79 5.54 5.32 4.95 5.57 0.56", "O 172 (Ga3) 2.90 4.89 5.59 5.24 5.78 0.58", "O 159 (Ga3) 2.94 4.71 4.80 4.60 4.91 0.40", "Ga 19 (4 O) 2.97 27.5 28.2 28.2 29.2 0.36", "O 122 (Ga3) 2.97 5.31 5.11 4.80 5.29 0.13", "O 132 (Ga3) 3.03 4.84 4.95 4.62 5.10 0.88", "O 115 (Ga3) 3.05 5.49 -5.04 -4.79 -5.22 0.91", "O 120 (Ga3) 3.16 4.25 4.32 4.05 4.48 0.53", "Ga 59 (5 O) 3.58 -25.5 -24.5 -24.5 -25.6 0.39", "Ga 63 (4 O) 3.62 18.8 18.3 18.3 18.7 0.39", "O 152 (InGa3, was InGa2) 3.66 4.06 -1.58 -1.50 1.70 0.99", "O 168 (Ga3) 3.88 5.57 5.54 5.09 5.80 0.21", "Ga 55 (6 O, was 5 O) 3.93 -27.0 18.7 19.0 19.1 0.84", "O 99 (Ga3) 4.00 3.12 2.76 2.52 2.84 0.60"]}, "run_times": ["r²SCAN ground state, with core levels and field gradients, in VASP, 2 runs (180 atoms): 532 to 686 s each on 16 vCPUs (Intel Xeon).", "LAK ground state, with core levels and field gradients, in VASP (180 atoms): 1,266 s on 16 vCPUs (Intel Xeon).", "HSE06 ground state, with core levels and field gradients, in VASP (180 atoms): 3,238 s on 16 vCPUs (Intel Xeon)."]}